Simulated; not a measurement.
{"formula": "CaIrInGa", "space_group": "C2/m", "property": "Bader charges", "method": {"name": "r²SCAN, with Bader's analysis of the density", "program": "our DFT code", "known_error": "In our tests on over 100 crystals, our DFT code's and VASP's mean charges of an element differed by 0.01 e in the median, and by about 0.3 e at most, in perchlorates, where our DFT code's match a calculation with all the electrons."}, "notes": ["A Bader charge is not an oxidation state: in a salt it's usually smaller, and in an alloy it also counts how the atoms share the space.", "Our own script averages the atoms' charges, and gives any maximum of the density on a bond between two like atoms of a non-metal or metalloid to those atoms.", "Electrons between the atoms, as in an electride, count as an atom's unless the density has a maximum there.", "The values leave out spin–orbit coupling."], "values": {"mean_charges_e": {"Ca": 1.39, "Ir": -1.63, "In": 0.11, "Ga": 0.12}, "mean_basin_volumes_Å3": {"Ca": 14.0, "Ir": 26.9, "In": 24.0, "Ga": 18.7}}, "structure": {"cell": {"a": 10.563, "b": 4.113, "c": 7.696, "beta": 90.84}, "sites": [["Ca", "4i", 0.0631, 0, 0.2743], ["Ir", "4i", 0.2166, 0, 0.7299], ["In", "4i", 0.3545, 0, 0.0467], ["Ga", "4i", 0.3379, 0, 0.444]], "relaxed_in": "r²SCAN", "starting_structure": "a calculated one from the Open Quantum Materials Database"}, "ground_state": {"method": "r²SCAN", "program": "our DFT code", "energy_above_hull_meV_per_atom": 21, "magnetic_order": "none"}, "run_times": {"this_property": ["Our DFT code, r²SCAN single point with Bader charges (8 atoms, 540 k-points): 13 s on 16 vCPUs (AMD EPYC)."]}}